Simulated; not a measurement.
{"formula": "Ta5Mo4Pt", "space_group": "P4/mmm", "property": "orbital make-up of the electronic states", "method": {"name": "r²SCAN, with Löwdin's projections of the states", "program": "our DFT code", "known_error": "In our tests on 61 crystals, our DFT code and VASP agreed within 0.05 eV on a centre and 1 point on a share nine times in ten, but another choice of orbitals often changes a share by 10 to 60% of itself, and typically moves a centre by 0.1 eV, or by 0.3 for an early metal's d and 0.7 for a metal's p."}, "notes": ["Our DFT code projects the states on free atoms' orbitals, made orthogonal by Löwdin's method, and our own script averages over energy, so counts and shares are approximate.", "A shell's centre is the mean energy of the middle 80% of its filled states, over all its element's atoms, and its marks are the means around their 10% and 90% points. Its count includes its share of the bonds, so a formally empty shell has one too.", "Energies are from the Fermi level, and states are counted down to −12 eV, or −17 for Ta 5d and Mo 4d. A shell may have gaps between its marks, so its centre is a mean and needn't be a level. Weight in a distant band can pull a mark far out, and the centre too.", "Densities of states are of both spins, and are converged to about 5%, except beside narrow peaks and in dips. Those at the Fermi level are averaged over about 0.1 eV, so beside a steep edge they take in its tail.", "The rest of the states lies in shells that aren't named, such as most elements' outer s, or in no orbital, as between the atoms. Most metals' empty p shells aren't projected on, so their neighbours' counts and shares take in part of that weight.", "These states are calculated without spin–orbit coupling, which would split Pt 5d and Ta 5d."], "values": {"filled_shells": {"Ta 5d": {"electrons_per_atom": 3.9, "centre_eV": -2.44, "lower_mark_eV": -4.8, "upper_mark_eV": -0.7}, "Mo 4d": {"electrons_per_atom": 5.3, "centre_eV": -2.17, "lower_mark_eV": -4.2, "upper_mark_eV": -0.6}, "Pt 5d": {"electrons_per_atom": 8.8, "centre_eV": -4.54, "lower_mark_eV": -6.0, "upper_mark_eV": -2.0}}, "states_at_the_fermi_level_per_eV_per_atom": 0.55, "mean_states_per_eV_per_atom_in_ranges_from_the_fermi_level": {"−1.5 to 0 eV": 1.02, "−0.3 to 0 eV": 0.54, "0 to 0.3 eV": 0.74, "0 to 1.5 eV": 0.53}, "shares_at_the_fermi_level_percent": {"Ta 5d": 39, "Mo 4d": 38, "Pt 5d": 6, "the rest": 17}, "states_at_the_fermi_level_per_eV_per_atom_of_its_element": {"Ta 5d": 0.43, "Mo 4d": 0.52, "Pt 5d": 0.34}}, "structure": {"cell": {"a": 3.241, "c": 15.893}, "sites": [["Ta", "1a", 0, 0, 0], ["Ta", "2g", 0, 0, 0.2011], ["Ta", "2g", 0, 0, 0.397], ["Mo", "2h", 0.5, 0.5, 0.1006], ["Mo", "2h", 0.5, 0.5, 0.3037], ["Pt", "1d", 0.5, 0.5, 0.5]], "relaxed_in": "r²SCAN", "starting_structure": "a calculated one from the Alexandria database"}, "ground_state": {"method": "r²SCAN", "program": "our DFT code", "energy_above_hull_meV_per_atom": 44, "magnetic_order": "none"}, "notes_on_the_results": {"notes": ["Within 1.5 eV of the Fermi level the density of states, per eV and atom and averaged over about 0.1 eV, is highest (1.41) at −0.90 eV. It stays above half of that from −2.83 to −0.33 eV, which reaches beyond those 1.5 eV. Within 1.5 eV of the Fermi level it is lowest (0.32) at +1.10 eV."]}, "run_times": {"this_property": ["Our DFT code, r²SCAN single point with density of states (10 atoms, 363 k-points, 2,000-point k-mesh for the density of states): 17 s on 16 vCPUs (AMD EPYC)."]}}